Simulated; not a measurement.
{"formula": "CaAg2PuCl8", "space_group": "P2/m", "property": "electric field gradients and quadrupole couplings", "method": {"name": "r²SCAN+U (U = 1 eV on Pu)", "program": "dft", "known_error": "In our tests on 74 crystals, none a known magnet or with a U, 83 quadrupole couplings lay typically 10% from the measured ones, but small ones can be far off, and in four salts with nearly degenerate d orbitals Fe's Mössbauer splittings were mostly 1.6 to 3 times too large."}, "notes": ["The gradients are for atoms at rest. Vzz is the tensor's principal value of largest size. A coupling is the size of eQVzz/h, for the isotope's tabulated quadrupole moment Q (Stone, IAEA, INDC(NDS)-0833, 2021). A site's number counts its element's sites in the structure's order.", "Spin–orbit coupling is left out, which can move the gradients at and beside Pu. In our tests it moved some heavy elements' by next to nothing, and Bi's in Bi₂Se₃ by over half.", "The gradients are those of the magnetic state, whose order, uneven filling of the orbitals or slight distortion can give a site a gradient or an asymmetry that the structure's symmetry forbids. Where it makes a site's atoms differ, the largest is given. An NQR line leaves out the hyperfine field of that order, which would split it.", "The remaining notes are on the crystal's structure and ground state.", "r²SCAN+U can choose the wrong magnetic order, or give one to a crystal that really has none."], "caution": "Some of these results are doubtful; see the notes after them.", "structure": {"cell": {"a": 6.204, "b": 8.189, "c": 6.452, "beta": 93.22}, "sites": [["Ag", "2i", 0, 0.2417, 0], ["Ca", "1g", 0.5, 0, 0.5], ["Pu", "1h", 0.5, 0.5, 0.5], ["Cl", "2m", 0.2282, 0, 0.1667], ["Cl", "2n", 0.2266, 0.5, 0.1733], ["Cl", "4o", 0.2783, 0.2616, 0.6616]], "relaxed_in": "r²SCAN+U (U = 1 eV on Pu)", "starting_structure": "a calculated one from the Alexandria database"}, "values": {"sites": {"Ag": {"Vzz_1e21_V_per_m2": 4.4, "asymmetry": 0.2}, "Ca": {"Vzz_1e21_V_per_m2": -2.79, "asymmetry": 0.58, "isotope": "43Ca", "quadrupole_coupling_size_MHz": 2.75, "highest_NQR_line_MHz": 0.568}, "Pu": {"Vzz_1e21_V_per_m2": null}, "Cl1": {"Vzz_1e21_V_per_m2": -7.41, "asymmetry": 0.36, "Vzz_axis": "at 86° to its shortest bond (to Ag)", "isotope": "35Cl", "quadrupole_coupling_size_MHz": 14.6, "highest_NQR_line_MHz": 7.47}, "Cl2": {"Vzz_1e21_V_per_m2": -7.8, "asymmetry": 0.25, "Vzz_axis": "at 85° to its shortest bond (to Pu)", "isotope": "35Cl", "quadrupole_coupling_size_MHz": 15.4, "highest_NQR_line_MHz": 7.78}, "Cl3": {"Vzz_1e21_V_per_m2": -6.4, "asymmetry": 0.99, "isotope": "35Cl", "quadrupole_coupling_size_MHz": 12.6, "highest_NQR_line_MHz": 7.27}}}, "ground_state": {"method": "r²SCAN+U", "program": "dft", "energy_above_hull_meV_per_atom": 25, "magnetic_order": "antiferromagnetic"}, "notes_on_the_results": {"notes": ["In 10²¹ V/m², Vzz comes out as −20.5 (asymmetry 0.96) at Pu. That isn't given as a value, since the f shell may be partly filled, and this calculation can't be relied on for which of its orbitals are filled.", "By Löwdin's projections, Cl1's p orbital along the axis of Vzz holds 1.94 electrons, and the two across it 1.83 each on average; Cl2's p orbital along the axis of Vzz holds 1.88 electrons, and the two across it 1.76 each on average; Cl3's p orbital along the axis of Vzz holds 1.86 electrons, and the two across it 1.77 each on average. These counts move charge from anions to cations, so they compare only between sites with like neighbours, and to about 0.03 electron. In our tests an imbalance of under 0.2 electron followed the gradient poorly.", "Where the asymmetry is near 1, Vzz's sign and axis say little.", "The remaining notes are on the crystal's structure and ground state.", "The ground state's moments on plutonium are the spins alone, without the orbital moments that spin–orbit coupling brings. The real moments on plutonium, and their order, may be quite different, or they may vanish.", "The electrons with a U may settle in several states, and this is the lowest that a search found in this cell."]}, "run_times": {"this_property": ["r²SCAN+U single point with electric field gradients (24 atoms, 63 k-points, spin-polarised): 24 s on 16 vCPUs (AMD EPYC).", "r²SCAN+U single point (24 atoms, 63 k-points, spin-polarised): 64 s on 16 vCPUs (Intel Xeon).", "Together these used 23 vCPU-minutes."]}}